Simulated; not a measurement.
{"formula": "CaCO3", "space_group": "Pnma", "property": "relaxed structure and ground state", "method": {"name": "PBE0", "program": "dft", "in_general": "The crystal is relaxed with density functional theory in a plane-wave PAW code, using PBE0, a hybrid functional with a quarter of exact exchange, with spin. DFT starts from a learned potential's guess (PET-MAD or PET-OMat) where that lies near the starting structure, and from the starting structure too where the guess goes far. A few collinear magnetic orders are tried wherever a moment survives, and the relaxation keeps the starting symmetry unless such an order lowers it. All this is at 0 K, for perfectly ordered crystals, without zero-point energy, spin–orbit coupling, a Hubbard U or long-range dispersion forces. Here r²SCAN relaxes each crystal first and searches its magnetic orders. PBE0 then relaxes it again on a coarser k-mesh, and its energy is corrected to the usual mesh by the change that r²SCAN shows between the two. In HSE06, where we tested it, that leaves an error of about 2 meV per atom in an insulator, and up to 20 in a metal. Where both functionals give a crystal no moments and a gap of over 0.15 eV, and r²SCAN shows that the coarser mesh displaces its structure, that is corrected in the same way."}, "values": {"volume_Å3_per_atom": 11.39, "density_g_per_cm3": 2.92, "formation_energy_eV_per_atom": -2.341, "band_gap_eV": 7.04, "least_direct_gap_eV": 7.04, "magnetic_order": "none"}, "structure": {"cell": {"a": 5.76, "b": 4.962, "c": 7.967}, "sites": [["Ca", "4c", 0.2409, 0.25, 0.085], ["C", "4c", 0.0835, 0.25, 0.7383], ["O", "4c", 0.0924, 0.25, 0.5787], ["O", "8d", 0.0859, 0.0271, 0.8195]], "relaxed_in": "PBE0", "starting_structure": "a measured one from the Crystallography Open Database", "before_relaxation": {"space_group": "Pnma", "cell": {"a": 5.743, "b": 4.962, "c": 7.969}, "sites": [["Ca", "4c", 0.2401, 0.25, 0.085], ["C", "4c", 0.0824, 0.25, 0.7381], ["O", "4c", 0.0945, 0.25, 0.5776], ["O", "8d", 0.0873, 0.025, 0.8199]]}}, "measured": ["Measured at an unlisted temperature: a = 5.743 Å, b = 4.962 Å and c = 7.969 Å (Caspi et al., Acta Crystallographica B, 2005; COD 2100187). The relaxed volume is 0.3% larger. In the measured cell, the relaxed fractional coordinates put every atom within 0.02 Å of its measured place."], "notes_on_the_results": {"notes": ["Relaxed CaCO₃: space group Pnma, 20 atoms in the primitive cell, 11.39 Å³ per atom, 2.92 g/cm³", "Neighbours: Ca has 9 O at 2.41 to 2.66 Å. C has 3 O (1 at 1.27 and 2 at 1.28 Å). O1 has 1 C at 1.27 Å and 3 Ca (1 at 2.41 and 2 at 2.66 Å). O2 has 1 C at 1.28 Å and 3 Ca (1 at 2.45, 1 at 2.52 and 1 at 2.55 Å). The shortest Ca–C distance is 2.91 Å and Ca–Ca 3.90 Å.", "Formation energy: −2.341 eV per atom, from fcc Ca (space group Fm-3m), graphite (space group P6_3/mmc) and O₂ molecules.", "Magnetism: no moments.", "r²SCAN had relaxed the crystal to 11.21 Å³ per atom.", "Band gap (PBE0): 7.04 eV, direct, at Γ. The valence bands are as high at a point near k = (0.4, 0, 0), to within 0.01 eV. On this structure r²SCAN's gap is 4.94 eV, and direct. Here k is in the reciprocal axes of the conventional cell."]}, "run_times": {"this_calculation": ["r²SCAN single point, 4 runs (20 atoms): from 3 s (18 k-points) to 21 s (54 k-points, spin-polarised) on 4 vCPUs (AMD EPYC), summing to 45 s.", "r²SCAN relaxation (20 atoms, 54 k-points, 8 steps): 15 s on 16 vCPUs (AMD EPYC).", "PBE0 relaxation (20 atoms, 18 k-points, 8 steps): 99 s on 16 vCPUs (AMD EPYC).", "r²SCAN single point with band energies (20 atoms, 54 k-points, bands at 72 k-points): 9 s on 16 vCPUs (AMD EPYC).", "r²SCAN single point with band energies (20 atoms, 54 k-points, bands at 11 k-points): 7 s on 4 vCPUs (AMD EPYC).", "PBE0 single point with band energies (20 atoms, 24 k-points, bands at 1 k-point): 21 s on 16 vCPUs (AMD EPYC).", "Together these used 42 vCPU-minutes."]}}